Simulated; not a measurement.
{"formula": "Ca2Mg5Si8O22(OH)2", "space_group": "C2/m", "property": "elastic stiffness", "method": {"name": "r²SCAN, from the stresses under strains of about 1% with the atoms relaxed, at 0 K", "program": "dft", "known_error": "In our tests of r²SCAN on semiconductors and insulators without moments, the bulk modulus was typically 6% from the measured one (167 crystals), and the shear modulus 4%, mostly too high (57)."}, "notes": ["The constants are the independent ones, in Voigt's notation, with x along a and y in the plane of a and b.", "The first three moduli are a polycrystal's, as Hill's means of Reuss's and Voigt's bounds, and they give the sound speeds and the Debye temperature. The hydrostatic bulk modulus is a single crystal's, in the limit of zero pressure. The minimum conductivity is Cahill's estimate of what vibrations alone would carry in the same solid fully disordered, at high temperature, and isn't the crystal's.", "An elastically stable crystal can still have unstable vibrations.", "The remaining notes are on the crystal's structure and ground state.", "The gap in r²SCAN is typically 20 to 30% too narrow, by our tests."], "values": {"bulk_modulus_GPa": 86.0, "shear_modulus_GPa": 60.2, "young_modulus_GPa": 146, "poisson_ratio": 0.22, "elastically_stable": true, "elastic_constants_GPa": {"C11": 116, "C12": 53.0, "C13": 53.7, "C22": 196, "C23": 52.9, "C33": 192, "C44": 83.0, "C55": 70.2, "C66": 49.3, "C15": -15.1, "C25": -7.8, "C35": -42.9, "C46": 1.7}, "density_g_per_cm3": 2.97, "hydrostatic_bulk_modulus_GPa": 80.4, "bulk_modulus_bounds_GPa": [80.4, 91.6], "shear_modulus_bounds_GPa": [56.8, 63.5], "universal_anisotropy_index": 0.73, "bulk_over_shear_modulus": 1.43, "young_moduli_along_x_y_z_GPa": [93.1, 167, 144], "linear_compressibilities_along_x_y_z_per_TPa": [6.25, 2.59, 3.6], "longitudinal_sound_speed_km_per_s": 7.48, "transverse_sound_speed_km_per_s": 4.5, "mean_sound_speed_km_per_s": 4.98, "debye_temperature_K": 665, "minimum_lattice_thermal_conductivity_W_per_m_K": 1.8}, "measured": ["Measured: bulk modulus 85 GPa (tremolite, single crystal, linear P-V fit, DAC single-crystal XRD).", "Measured: bulk modulus 85 GPa (tremolite, single crystal, static compression XRD).", "Measured: density 2.98 g/cm³ (tremolite).", "Measured: density 2.977 g/cm³ (tremolite, at STP).", "Measured: density 2.976 g/cm³ (tremolite, 298 K)."], "structure": {"cell": {"a": 9.849, "b": 18.033, "c": 5.28, "beta": 104.69}, "sites": [["Ca", "4g", 0, 0.2779, 0], ["Mg", "2c", 0, 0, 0.5], ["Mg", "4g", 0, 0.0878, 0], ["Mg", "4h", 0, 0.1764, 0.5], ["H", "4i", 0.2108, 0, 0.2658], ["Si", "8j", 0.212, 0.3285, 0.6962], ["Si", "8j", 0.2203, 0.4158, 0.2039], ["O", "4i", 0.1101, 0, 0.2154], ["O", "4i", 0.3368, 0, 0.7901], ["O", "8j", 0.1114, 0.0861, 0.7175], ["O", "8j", 0.1184, 0.1715, 0.2239], ["O", "8j", 0.1345, 0.2517, 0.7083], ["O", "8j", 0.154, 0.3653, 0.4004], ["O", "8j", 0.1566, 0.3815, 0.9109]], "relaxed_in": "r²SCAN", "starting_structure": "a measured one from the Crystallography Open Database"}, "ground_state": {"method": "r²SCAN", "program": "dft", "energy_above_hull_meV_per_atom": 0, "magnetic_order": "none"}, "run_times": {"this_property": ["r²SCAN relaxation in a fixed cell for the elastic constants, 9 runs (41 atoms, 45 k-points): from 17 s (2 steps) to 40 s (6 steps) on 16 vCPUs (AMD EPYC), summing to 4.4 min."]}}